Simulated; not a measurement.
{"subject": "Segregation of Pt to the coincidence interface of Cu(111) with Ta-terminated WC-type TaN(0001)", "series": ["Guests at the coincidence interface of Cu(111) with Ta-terminated WC-type TaN(0001), in which the guest changes", "Pt at the interfaces of Cu (fcc), in which the other material or the faces that meet changes"], "method": "Plane-wave PAW r²SCAN, at a cutoff of 570 eV, with no spin–orbit coupling, zero-point energy or entropy. The periodic cell has 147 sites and one guest for every 0.66 nm² of the interface, 8.8 Å from its images. Its size is fixed, and its second interface, whose atoms are held, is 14.7 Å away across the Cu. The learned potential PET-MAD proposed forms at the interface from 19 starts. r²SCAN relaxed 6 of those forms, mostly the likeliest to be lowest. The perfect crystal, in a cell of 108 sites, was searched likewise. The starts had the guest both on sites and in holes, and an atom that it replaces goes to the perfect crystal. A guest beside a vacancy wasn't tried, and a large one may lie lower there. Nor was it tried on the sites of the TaN or inside that, where it may lie lower. Relaxations ran to 0.015 eV/Å, looser than the program's default, on 6 k-points with a Gaussian smearing of 0.25 eV. Each energy is a single point on 33 k-points, at a smearing of 0.15 eV, with a search for lower electronic states, extrapolated to no smearing. In those the program solves a few k-points and interpolates to the rest, which isn't its default, and the search's trials take a coarser mesh. The other cells' meshes are about as dense. The other methods are such single points on r²SCAN's lowest structures, scaled to their own volume of Cu: PBEsol (480 eV, lengths × 0.9964) and RPBE (480 eV, lengths × 1.0269). Neighbours are an element's atoms up to 1.25 times as far as its nearest. A segregation energy is a form's energy less that of the guest's lowest form in the perfect crystal, so a negative one means that the interface binds it. Whether the guest would dissolve or precipitate isn't tested.", "known_errors": "In our tests on 6 cases at interfaces, twice the area moved the lowest segregation energy by 0.04 eV on average (8% of the mean size, and at most 0.11 eV), and the change in the work of separation by 0.07 eV on average (8% of the mean size, and at most 0.18 eV). Harder searches on other potentials found a form over 0.05 eV lower, in the bulk or at the interface, in none of 20 random cases, and on the faces in 4 of 20. None of those tests had a compound wire or SiO2. ", "lab_check": "Too few measurements could be compared to pass or fail our segregation energies at interfaces. Against the only one, a loosely measured enthalpy at Al's interface with Al₂O₃, r²SCAN bound the guest too weakly, by 57% of the measured size.", "clean_interface": {"method": "r²SCAN", "surface_cells_of_wire_and_partner": [4, 3], "angle_between_their_shortest_lattice_vectors_deg": 30.0, "wire_strain_percent": 0, "partner_principal_strains_percent": [-0.6, -0.6], "wire_thickness_A": 14.7, "partner_thickness_A": 11.0, "wire_atoms_in_a_full_layer": 12, "wire_atoms_added_at_the_interface": 0, "wires_outer_layers": [{"atoms": 12, "spacing_from_the_partners_first_layer_A": 2.31}], "pairs_across_the_interface": {"Cu-N": {"shortest_A": 3.84}, "Cu-Ta": {"shortest_A": 2.54, "within_3.62_A": {"pairs_per_nm2": 54.2, "mean_A": 2.9}}}, "work_of_separation_J_m2": 3.86, "work_of_parting_one_layer_within_the_wire_J_m2": 3.1, "found_by": "learned potentials' searches over translations and the number of the wire's atoms, with the lowest forms relaxed in r²SCAN. The orientation and termination were chosen, and the interface was kept sharp."}, "in_the_perfect_crystal": [{"form": "in place of Cu", "r²SCAN": {"site_without_the_guest": {"neighbours": "12 Cu at a mean 2.53 Å", "Voronoi_volume_A3": 11.4}, "guest_to_neighbours_A": {"Cu": [2.57, 2.57, 2.57, 2.57, 2.57, 2.58, 2.58, 2.58, 2.58, 2.58, 2.58, 2.58]}, "guest_Voronoi_volume_A3": 12.1, "largest_move_of_the_host_A": 0.05, "guest_Bader_charge_e": -0.74, "guest_Hirshfeld_moment_muB": 0.0}, "PBEsol": {"guest_Hirshfeld_moment_muB": 0.0}, "RPBE": {"guest_Hirshfeld_moment_muB": 0.0}}], "at_the_interface": [{"form": "in place of Cu, 1.2 Å from the plane (the roomiest site)", "such_places_per_nm2": 13.55, "r²SCAN": {"site_without_the_guest": {"neighbours": "9 Cu at a mean 2.54 Å and 3 Ta at a mean 2.93 Å", "Voronoi_volume_A3": 12.6}, "guest_to_neighbours_A": {"Cu": [2.44, 2.58, 2.6, 2.6, 2.62, 2.63, 2.65, 2.75, 2.76], "Ta": [2.54, 2.94, 2.97]}, "guest_Voronoi_volume_A3": 13.4, "largest_move_of_the_host_A": 0.24, "guest_Bader_charge_e": -1.06, "guest_Hirshfeld_moment_muB": 0.0, "segregation_energy_eV": -0.39}, "PBEsol": {"guest_Hirshfeld_moment_muB": 0.0}, "RPBE": {"guest_Hirshfeld_moment_muB": 0.0}}, {"form": "in place of Cu, 3.2 Å from the plane (the tightest site)", "such_places_per_nm2": 4.52, "r²SCAN": {"site_without_the_guest": {"neighbours": "12 Cu at a mean 2.53 Å", "Voronoi_volume_A3": 11.5}, "guest_to_neighbours_A": {"Cu": [2.54, 2.55, 2.55, 2.58, 2.59, 2.59, 2.59, 2.59, 2.59, 2.59, 2.6, 2.6]}, "guest_Voronoi_volume_A3": 12.1, "largest_move_of_the_host_A": 0.08, "guest_Bader_charge_e": -0.75, "guest_Hirshfeld_moment_muB": 0.0, "segregation_energy_eV": 0.0}}, {"form": "in place of Cu, 1.1 Å from the plane", "such_places_per_nm2": 4.52, "r²SCAN": {"site_without_the_guest": {"neighbours": "9 Cu at a mean 2.54 Å and 3 Ta at a mean 2.82 Å", "Voronoi_volume_A3": 12.3}, "guest_off_that_site_A": 0.42, "guest_to_neighbours_A": {"Cu": [2.47, 2.51, 2.51, 2.62, 2.64, 2.65, 2.66, 2.7, 2.76], "Ta": [2.69, 2.7, 3.05]}, "guest_Voronoi_volume_A3": 13.2, "largest_move_of_the_host_A": 0.55, "guest_Bader_charge_e": -1.09, "guest_Hirshfeld_moment_muB": 0.0, "segregation_energy_eV": 0.01}}, {"form": "in place of Cu, 3.2 Å from the plane", "such_places_per_nm2": 13.55, "r²SCAN": {"site_without_the_guest": {"neighbours": "12 Cu at a mean 2.53 Å", "Voronoi_volume_A3": 11.5}, "guest_to_neighbours_A": {"Cu": [2.54, 2.54, 2.56, 2.56, 2.57, 2.58, 2.58, 2.58, 2.59, 2.6, 2.61, 2.65]}, "guest_Voronoi_volume_A3": 12.1, "largest_move_of_the_host_A": 0.09, "guest_Bader_charge_e": -0.75, "guest_Hirshfeld_moment_muB": 0.0, "segregation_energy_eV": 0.04}}, {"form": "near a site of Cu, whose atom it has pushed into a hole, 1.0 Å from the plane", "such_places_per_nm2": 13.55, "r²SCAN": {"site_without_the_guest": {"neighbours": "9 Cu at a mean 2.54 Å and 3 Ta at a mean 2.93 Å", "Voronoi_volume_A3": 12.6}, "guest_off_that_site_A": 0.76, "guest_to_neighbours_A": {"Cu": [2.39, 2.44, 2.47, 2.5, 2.55, 2.65, 2.66, 2.77], "Ta": [2.62, 2.7, 3.13]}, "guest_Voronoi_volume_A3": 12.9, "largest_move_of_the_host_but_for_the_pushed_atom_A": 0.97, "guest_Bader_charge_e": -1.06, "guest_Hirshfeld_moment_muB": 0.0, "segregation_energy_eV": 0.83}}, {"form": "near a site of Cu, whose atom it has pushed into a hole, 1.1 Å from the plane", "such_places_per_nm2": 4.52, "r²SCAN": {"site_without_the_guest": {"neighbours": "9 Cu at a mean 2.54 Å and 3 Ta at a mean 2.82 Å", "Voronoi_volume_A3": 12.3}, "guest_off_that_site_A": 0.69, "guest_to_neighbours_A": {"Cu": [2.39, 2.45, 2.47, 2.49, 2.56, 2.57, 2.66, 2.68], "Ta": [2.56, 2.83]}, "guest_Voronoi_volume_A3": 12.8, "largest_move_of_the_host_but_for_the_pushed_atom_A": 0.94, "guest_Bader_charge_e": -1.03, "guest_Hirshfeld_moment_muB": 0.0, "segregation_energy_eV": 0.94}}], "lowest_form": {"segregation_energy_eV": {"r²SCAN": -0.39, "PBEsol": -0.43, "RPBE": -0.43}, "agreement": "The methods agree on the sign. In r²SCAN, PBEsol and RPBE the interface binds the guest. They span 0.04 eV, or 9% of the largest."}, "cohesion": {"method": "The cell is parted between its two materials by 13 Å of vacuum, with a dipole correction, and relaxed. The change in the work of separation is the guest's energy on the faces less that in its lowest form at the interface (Rice and Wang's measure), so a positive one strengthens it and a negative one embrittles it. This is ideal brittle parting, with no plasticity, and it matters only as far as the guest gathers there. r²SCAN relaxed 5 of the potential's forms on the faces. The two materials stay joined at the cell's second interface.", "lab_check": "This sort missed its lab check, of the sign of a guest's effect on adhesion. With the guest in the lowest form that counted on either face, r²SCAN (in some cases r²SCAN+rVV10) had the right sign in 12 of 13 cases where it lowers a measured adhesion, and in 6 of 11 where it raises one (3 of 11 before we found values on oxides' faces unsound, and stopped counting them). With the guest kept on the wire's face those were 9 of 13 and 9 of 11. Most of the measurements are loose, and a bare face can be far more reactive than a real one.", "doubts": ["Some of these results are doubtful; see the notes after them."], "with_the_guest_on_the_face_of_the_wire": {"form": "in place of Cu, in the outermost plane of the face of Cu", "r²SCAN": {"site_without_the_guest": {"neighbours": "9 Cu at a mean 2.52 Å"}, "guest_to_neighbours_A": {"Cu": [2.56, 2.56, 2.56, 2.56, 2.56, 2.56, 2.57, 2.58, 2.58]}, "largest_move_of_the_host_A": 0.07, "guest_Bader_charge_e": -0.7, "guest_Hirshfeld_moment_muB": 0.0, "change_in_work_function_eV": 0.06, "segregation_energy_eV": -0.17}, "PBEsol": {"guest_Hirshfeld_moment_muB": 0.0}, "RPBE": {"guest_Hirshfeld_moment_muB": 0.0}, "change_in_work_of_separation_eV_per_guest": {"r²SCAN": 0.23, "PBEsol": 0.31, "RPBE": 0.34}, "at_this_coverage": {"r²SCAN": {"J_m2": 0.06, "percent_of_the_clean_work": 1.4}}, "agreement": "The methods agree on the sign. In r²SCAN, PBEsol and RPBE it raises the work of this parting, which isn't the easiest. They span 0.11 eV, or 32% of the largest."}, "with_the_guest_on_the_face_of_the_other_material": {"form": "added, 1.9 Å beyond the outermost plane of the face of TaN", "r²SCAN": {"guest_to_neighbours_A": {"Ta": [2.56, 2.56, 2.57], "N": [3.38]}, "largest_move_of_the_host_A": 0.05, "guest_Bader_charge_e": -0.97, "guest_Hirshfeld_moment_muB": 0.13, "change_in_work_function_eV": -0.59, "segregation_energy_eV": -0.97}, "PBEsol": {"guest_Hirshfeld_moment_muB": 0.0}, "RPBE": {"guest_Hirshfeld_moment_muB": 0.0}, "change_in_work_of_separation_eV_per_guest": {"r²SCAN": -0.58, "PBEsol": -0.34}, "at_this_coverage": {"r²SCAN": {"J_m2": -0.14, "percent_of_the_clean_work": -3.6}}}, "notes_on_the_results": {"doubts": ["In r²SCAN, on the faces, the cell without the guest is magnetic, which may be an artefact.", "The clean Cu parts more easily within itself, so this isn't where the joint would break, and its own atoms may also gain by staying on the other face."]}}, "structure": {"about": "The lowest form at the interface, relaxed in r²SCAN, in Å, from the guest outwards. The interface is normal to z.", "cell": [[7.585, 4.379, 0.0], [-7.585, 4.379, 0.0], [0.0, 0.0, 25.724]], "atoms": "Pt 0.00 0.00 0.00; Cu 1.23 2.11 -0.09; Ta -0.59 -1.09 2.21; Cu -1.56 2.05 -0.13; Cu 1.22 0.53 -2.23; Cu 2.57 -0.34 -0.15; Cu -2.59 -0.34 -0.17; Cu 1.02 -2.43 -0.16; Cu -1.37 0.53 -2.21; Cu -0.13 -1.63 -2.22; Cu -1.37 -2.39 -0.09; Ta -0.54 1.88 2.19; Ta 1.96 0.44 2.19; Cu -0.12 2.67 -2.22; N 0.28 0.41 3.66; Cu 2.41 -1.71 -2.22; Ta -3.11 0.45 2.19; Cu -2.64 -1.71 -2.23; Ta 2.00 -2.50 2.19; Cu -0.04 4.07 -0.16; Cu 3.56 1.99 -0.16; Cu 2.41 2.74 -2.23; Cu 3.70 0.52 -2.22; Cu -3.91 1.96 -0.08; Cu -2.67 2.74 -2.21; N -2.25 -1.04 3.67; Cu -0.10 1.23 -4.28; N 0.29 -2.50 3.67; Cu -3.87 0.53 -2.21; Cu 1.16 -0.96 -4.28; Ta -3.07 -2.51 2.20; Ta -0.58 -3.95 2.20; Cu -1.38 -0.95 -4.28; N -2.24 1.88 3.67; N 2.81 -1.03 3.67; N 0.28 3.34 3.67; N 2.81 1.88 3.67; Cu 5.04 -0.05 -0.09; Cu 2.43 1.24 -4.29; Cu -5.09 -0.07 -0.10; Ta 4.49 -1.06 2.20; Cu -2.63 1.24 -4.27; Ta -0.56 -1.04 5.10; Cu -0.11 -3.14 -4.27; Ta -0.56 1.88 5.09; Ta 1.97 0.42 5.09; Cu 1.15 3.42 -4.28; Cu -1.38 3.42 -4.27; Cu 3.67 -0.95 -4.28; Cu -3.90 -0.95 -4.28; Ta -3.09 0.42 5.09; Ta 1.97 -2.50 5.09; N -4.77 0.42 3.67; Ta -5.62 -1.05 2.21; Cu -0.12 -0.24 -6.34; Ta -3.09 -2.50 5.09; Ta -0.56 -3.96 5.09; N 5.33 0.41 3.67; N 0.28 0.42 6.54; Cu 6.25 0.53 -2.21; Cu 4.96 1.23 -4.28; Cu 1.15 1.95 -6.34; Cu -1.38 1.95 -6.34; Cu 2.41 -0.24 -6.34; Cu -6.42 0.51 -2.22; Cu -5.16 1.23 -4.28; Ta 4.50 -1.04 5.09; Cu -2.65 -0.24 -6.34; Cu 1.15 -2.43 -6.34; Cu -1.38 -2.43 -6.34; N -2.25 -1.04 6.54; N 0.28 -2.50 6.54; N -2.24 1.88 6.54; N 2.81 -1.04 6.54; N 0.28 3.34 6.54; N 2.81 1.88 6.54; Cu -0.12 4.14 -6.34; Cu 3.68 1.95 -6.34; Ta -5.62 -1.04 5.09; Cu -3.91 1.94 -6.34; Cu 4.94 -0.25 -6.34; Ta -0.56 -1.03 7.99; N -4.77 0.42 6.54; Cu -5.17 -0.25 -6.34; Ta -0.56 1.88 7.99; Ta 1.97 0.42 7.99; N 5.34 0.42 6.54; Cu 1.13 0.47 -8.40; Cu -1.39 0.47 -8.40; Ta -3.09 0.42 7.99; Cu -0.12 -1.73 -8.40; Ta 1.97 -2.49 7.99; Cu -0.12 2.67 -8.40; Cu 2.41 -1.71 -8.40; Ta -3.09 -2.49 7.99; Ta -0.56 -3.95 7.99; Cu -2.65 -1.71 -8.40; Cu 2.41 2.65 -8.40; Cu 3.67 0.47 -8.40; Cu -2.65 2.65 -8.40; Ta 4.50 -1.03 7.99; Cu -3.93 0.47 -8.40; N 0.28 0.42 9.41; N -2.25 -1.03 9.41; N 0.29 -2.49 9.41; Ta -5.62 -1.03 7.99; N -2.24 1.89 9.41; N 2.81 -1.03 9.41; N 0.28 3.35 9.41; N 2.82 1.89 9.41; Cu 6.19 0.47 -8.40; Cu -0.14 1.22 -10.46; N -4.78 0.42 9.41; Cu 1.13 -1.01 -10.47; Cu -1.35 -1.01 -10.46; Cu -6.44 0.47 -8.40; Cu 2.37 1.15 -10.46; N 5.34 0.42 9.41; Cu -2.68 1.15 -10.46; Ta -0.57 -1.06 10.88; Cu -0.15 -3.23 -10.46; Cu 1.18 3.36 -10.46; Ta -0.53 1.89 10.88; Ta 1.96 0.45 10.88; Cu -1.39 3.37 -10.47; Cu 3.70 -1.02 -10.46; Cu -3.92 -1.01 -10.47; Ta -3.10 0.45 10.88; Ta 2.00 -2.49 10.88; Ta -3.06 -2.49 10.88; Ta -0.57 -3.93 10.88; Cu 4.91 1.22 -10.46; Cu -5.20 1.22 -10.46; Ta 4.49 -1.05 10.88; Ta -5.63 -1.05 10.88; Cu -0.05 -0.15 -12.53; Cu 1.13 1.89 -12.57; Cu -1.57 1.89 -12.53; Cu 2.48 -0.45 -12.53; Cu -2.58 -0.45 -12.53; Cu 0.95 -2.49 -12.53; Cu -1.40 -2.49 -12.57; Cu -0.05 3.93 -12.53; Cu 3.48 1.89 -12.53; Cu -3.93 1.89 -12.57; Cu 5.01 -0.15 -12.53; Cu -5.10 -0.15 -12.53"}, "run_times": ["relaxations with the learned potential PET-MAD, which propose the guest's sites, 3 runs (108 to 147 atoms): 122 to 228 s each on 16 vCPUs (AMD EPYC, Intel Xeon).", "r²SCAN relaxation, 4 runs (108 to 109 atoms): 110 to 1,784 s each on 8 vCPUs (AMD EPYC, Intel Xeon).", "r²SCAN single point, with a search for lower electronic states, in the DFT code, 11 runs (108 to 148 atoms): 41 to 225 s each on one H100.", "PBEsol stresses of the perfect crystal, for its lattice, in the DFT code (1 atoms): 4 s on 16 vCPUs (AMD EPYC).", "PBEsol single point, with a search for lower electronic states, in the DFT code, 7 runs (108 to 148 atoms): 21 to 90 s each on one H100.", "RPBE stresses of the perfect crystal, for its lattice, in the DFT code (1 atoms): 5 s on 16 vCPUs (AMD EPYC).", "RPBE single point, with a search for lower electronic states, in the DFT code, 7 runs (108 to 148 atoms): 23 to 98 s each on one H100.", "r²SCAN relaxation, 11 runs (147 to 148 atoms): 410 to 1,940 s each on 16 vCPUs (AMD EPYC, Intel Xeon, Intel Xeon 6975P-C).", "r²SCAN single point, with a search for lower electronic states, in the DFT code (147 atoms): 2,518 s on 16 vCPUs (Intel Xeon).", "r²SCAN relaxation, 7 runs (147 to 148 atoms): 21 to 43 s each on one H100."]}